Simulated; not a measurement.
{"formula": "Sc8NiSn2", "space_group": "C2/m", "property": "Mössbauer parameters", "of": {"nucleus": "119Sn"}, "method": {"name": "r²SCAN", "program": "dft", "known_error": "In our tests its isomer shifts missed 27 measured ones by 0.12 mm/s on average, and its splittings were typically a quarter off, and too large for tin(II)."}, "notes": ["The parameters are for atoms at rest. Velocities are for the γ ray of 23.87 keV. The splitting has the sign of eQVzz, for the excited level's tabulated quadrupole moment Q of −132 mb (Stone, IAEA, INDC(NDS)-0833, 2021).", "The hyperfine field rests on the calculated magnetic order, leaves out its orbital and dipolar parts, and isn't given as a value. At Sb in Pd₂MnSb it was 15% too large (Phys. Rev. C 13, OSTI 7362589).", "The isomer shift is against CaSnO₃ or SnO₂, from the density at the nucleus by a straight line that is fitted to the measured shifts of 27 sites. How well it ranks similar crystals hasn't been tested.", "Spin–orbit coupling is left out, which can move the gradients at and beside Sn. In our tests it moved some heavy elements' by next to nothing, and Bi's in Bi₂Se₃ by over half.", "The gradients are those of the magnetic state, whose order, uneven filling of the orbitals or slight distortion can give a site a gradient or an asymmetry that the structure's symmetry forbids."], "caution": "The crystal's structure or ground state is in some doubt; see the notes after the results.", "structure": {"cell": {"a": 16.947, "b": 4.941, "c": 6.211, "beta": 110.36}, "sites": [["Sc", "4i", 0.0882, 0, 0.746], ["Sc", "4i", 0.1402, 0, 0.3175], ["Sc", "4i", 0.2879, 0, 0.8708], ["Sc", "4i", 0.4902, 0, 0.7584], ["Ni", "2a", 0, 0, 0], ["Sn", "4i", 0.3272, 0, 0.3732]], "relaxed_in": "r²SCAN", "starting_structure": "a calculated one from the Alexandria database"}, "values": {"sites": {"Sn": {"isomer_shift_mm_per_s": 1.65, "quadrupole_splitting_mm_per_s": -0.48, "Vzz_1e21_V_per_m2": 5.8, "asymmetry": 0.01, "Vzz_axis": "at 64° to its shortest bond (to Sc)", "contact_hyperfine_field_T": null}}}, "ground_state": {"method": "r²SCAN", "program": "dft", "energy_above_hull_meV_per_atom": 102, "magnetic_order": "ferromagnetic", "kind_of_order_is_decided_in_this_method": false}, "notes_on_the_results": {"notes": ["At Sn the calculation gives a contact hyperfine field of −13.0 T, counted as positive along the crystal's net spin moment.", "By Löwdin's projections, Sn's valence shell holds 1.41 s and 3.57 p electrons, of which the p orbital along the axis of Vzz holds 1.16 electrons, and the two across it 1.20 each on average. These counts move charge from anions to cations, so they compare only between sites with like neighbours, and to about 0.03 electron. In our tests an imbalance of under 0.2 electron followed the gradient poorly. In a few test crystals an s electron was worth about +3.6 mm/s of shift, and a p electron −0.4.", "The remaining notes are on the crystal's structure and ground state.", "The magnetic order is undecided, since the lowest states are too close to rank with confidence. DFT often gives a metal weak moments that the real one lacks, so this one's may not be real."]}, "run_times": {"this_property": ["r²SCAN single point with electric field gradients, 2 runs (11 atoms, spin-polarised): 47 s (384 k-points) and 77 s (800 k-points) on 16 vCPUs (AMD EPYC).", "r²SCAN single point (11 atoms, 384 k-points, spin-polarised): 2.2 min on 16 vCPUs (Intel Xeon).", "Together these used 69 vCPU-minutes."]}}